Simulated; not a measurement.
{"formula": "La5Rh2", "space_group": "C2/c", "property": "magnetic ground state among collinear orders", "method": {"name": "r²SCAN", "program": "dft", "known_error": "On metals with no moment on V to Ni or in an f shell in our tests, it told rightly whether a magnet has a net moment or is an antiferromagnet in 4 of 7, gave moments to 7 of 18 that have no magnetic order, and made weak magnets' moments several times too large."}, "notes": ["The moments are spins alone, and a site's is that within a sphere whose radius is about 0.4 of its atom's shortest bond.", "A label such as La2 counts that element's sites, in the structure's order.", "The polarisation is averaged over about 0.1 eV."], "caution": "Some of these results are doubtful; see the notes after them.", "structure": {"cell": {"a": 17.326, "b": 6.75, "c": 7.333, "beta": 95.86}, "sites": [["La", "4e", 0, 0.0744, 0.25], ["La", "8f", 0.0934, 0.3962, 0.9122], ["La", "8f", 0.2142, 0.066, 0.3287], ["Rh", "8f", 0.1101, 0.2037, 0.5861]], "relaxed_in": "r²SCAN", "starting_structure": "a calculated one from the Alexandria database"}, "values": {"magnetic_order": "ferromagnetic", "kind_of_order_is_decided_in_this_method": false, "net_moment_μB_per_formula_unit": 0.6, "magnetisation_T": 0.033, "site_moments_μB": {"La2": 0.04}, "spin_polarisation_at_fermi_level_percent": 8, "list_of_orders": [{"order": "parallel spins", "energy_meV_per_magnetic_atom": -1.5}, {"order": "no moments", "energy_meV_per_magnetic_atom": 0}]}, "ground_state": {"method": "r²SCAN", "program": "dft", "energy_above_hull_meV_per_atom": 8}, "notes_on_the_results": {"notes": ["By their coarse meshes of k-points, the list's energies can be several meV off.", "The magnetic order is undecided, since the lowest states are too close to rank with confidence. One of them has no moments, and the values are for another. DFT often gives a metal weak moments that the real one lacks, so this one's may not be real.", "This is the lowest state found from 11 collinear starts. The list's distances and energies, per La, are from rougher runs with fewer k-points, on the structure relaxed from parallel spins. With the full k-points, and relaxed only where that promised a gain, the best other state lies 1.2 meV per La higher. Most of the moment lies outside the spheres of the atoms that count as magnetic, so these energies aren't couplings between those atoms' spins."]}}